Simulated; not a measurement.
{"formula": "Rb3Tl2PaS6", "space_group": "C2/m", "property": "relaxed structure and formation energy", "method": {"name": "r²SCAN+rVV10", "program": "dft", "known_error": "On compounds of Pa to Cm in our tests, with or without rVV10, it missed over 50 measured formation enthalpies by 0.07 to 0.08 eV per atom and 147 volumes by 2.2% on average. Its competing phases and elements may have used any of our builds. Put on one zero, their energies agreed within 0.13 meV per atom in nine of ten, but about one magnetic run in fifty ended in another state."}, "notes": ["A learned potential took the relaxation's first steps, and DFT finished it. No distortion of lower symmetry was looked for, except any that an order of spins or orbitals brings, so the crystal may be unstable against one.", "The values with spin–orbit coupling rest on a further run, with no atom moved. All the others leave it out. With Pa to Cm we haven't tested the coupling's effect on the formation energy against measurement, and it can differ much between functionals and between programs.", "The hull is built from a list of measured and predicted phases of these elements, in the same method. Most of those were relaxed by a learned potential and then loosely by DFT, which in a few left the potential's cell as it was.", "In our tests the cohesive energies of Th to Cm missed by up to 1 eV per atom.", "Without spin–orbit coupling, which lowers free atoms of Tl, Pb, Bi and Po, the cohesive energy is too high.", "A label such as Rb1 counts that element's sites, in the structure's order.", "The formation energy is relative to bcc Rb, hcp Tl, tetragonal Pa and orthorhombic S₈.", "Our list of phases has no other structure of this formula, so none was compared.", "Few compounds of Pa have been made, so a missing competing phase is likelier than usual.", "Protactinium has no stable isotope, so this crystal is radioactive."], "caution": "Some of these results are doubtful; see the notes after them.", "structure": {"cell": {"a": 7.225, "b": 12.462, "c": 7.918, "beta": 107.26}, "sites": [["Rb", "2a", 0, 0, 0], ["Rb", "4g", 0, 0.3209, 0], ["Tl", "4h", 0, 0.1645, 0.5], ["Pa", "2d", 0, 0.5, 0.5], ["S", "4i", 0.2663, 0, 0.7059], ["S", "8j", 0.2183, 0.3475, 0.6987]], "relaxed_in": "r²SCAN+rVV10", "before_relaxation": {"source": "a calculated one from the Alexandria database", "space_group": "C2/m", "cell": {"a": 7.338, "b": 12.71, "c": 8.018, "beta": 107.56}, "sites": [["Rb", "2a", 0, 0, 0], ["Rb", "4g", 0, 0.3231, 0], ["Tl", "4h", 0, 0.1649, 0.5], ["Pa", "2d", 0, 0.5, 0.5], ["S", "4i", 0.2693, 0, 0.7029], ["S", "8j", 0.2167, 0.3495, 0.6983]]}}, "values": {"formation_energy_eV_per_atom": -1.206, "energy_above_hull_meV_per_atom": 62, "cohesive_energy_eV_per_atom": 3.92, "band_gap_eV": 0.0, "states_at_fermi_level_per_eV_per_atom": 0.22, "unenhanced_sommerfeld_coefficient_mJ_per_K2_per_mol_of_atoms": 0.52, "density_g_per_cm3": 5.31, "volume_Å3_per_atom": 28.37, "magnetic_order": "none", "formation_energy_with_spin_orbit_eV_per_atom": -1.193, "band_gap_with_spin_orbit_eV": 0.0, "states_at_fermi_level_with_spin_orbit_per_eV_per_atom": 0.22, "dimensions_of_bonding": 3, "is_polar": false, "nearest_neighbours_Å": {"Pa–S": 2.66, "Tl–S": 2.92, "Rb–S": 3.24}, "neighbours": {"Rb1": "6 S (4 at 3.25 and 2 at 3.43 Å) [RbS₆ octahedron, angles 72 to 108°]", "Rb2": "6 S (2 at 3.24, 2 at 3.31 and 2 at 3.37 Å) [RbS₆ octahedron, angles 71 to 105°]", "Tl": "6 S (2 at 2.92 and 4 at 2.95 Å) [TlS₆ octahedron, angles 79 to 96°]", "Pa": "6 S (4 at 2.66 and 2 at 2.67 Å) [PaS₆ octahedron]", "S1": "1 Pa at 2.67 Å, 2 Tl at 2.95 Å and 3 Rb (2 at 3.31 and 1 at 3.43 Å)", "S2": "1 Pa at 2.66 Å, 2 Tl at 2.92 and 2.95 Å and 3 Rb (1 at 3.24, 1 at 3.25 and 1 at 3.37 Å)"}, "shortest_distances_of_other_pairs_Å": {"Rb–Rb": 4.0}, "lowest_mixture_of_other_formulas": [{"formula": "Rb3PaS4", "space_group": "P2/c", "share_of_atoms": 0.333, "formation_energy_eV_per_atom": -1.719, "structure_is_by_analogy": true}, {"formula": "RbTlS2", "space_group": "C2/c", "share_of_atoms": 0.333, "formation_energy_eV_per_atom": -0.799, "structure_is_from": "the Materials Project"}, {"formula": "RbPaS3", "space_group": "Pm-3m", "share_of_atoms": 0.208, "formation_energy_eV_per_atom": -1.804, "structure_is_from": "OQMD"}, {"formula": "Tl2S", "space_group": "P3", "share_of_atoms": 0.125, "formation_energy_eV_per_atom": -0.418, "structure_is_from": "the Materials Project"}], "energy_above_that_mixture_meV_per_atom": 62}, "notes_on_the_results": {"notes": ["The states at the Fermi level are averaged over about 0.1 eV. Its bands overlap so little that this average may be what gives it most of them, so they and the Sommerfeld coefficient are only rough.", "Through its 6 S, Tl shares edges with 3 Tl and 3 Pa. Through its 6 S, Pa shares edges with 6 Tl. That count leaves out Rb.", "No lower state came from starting with parallel or opposed spins.", "It has no gap, as the valence and conduction bands overlap, by at least 0.10 eV.", "With spin–orbit coupling it has no gap, as the valence and conduction bands overlap by at least 0.10 eV. Without it there is none, as they overlap by at least 0.10 eV. The two overlaps come from different k-points, so a change in them needn't all be the coupling's."]}, "run_times": {"relaxation_and_ground_state": ["The learned potential PET-MAD, first guess at the structure, which DFT may not use (12 atoms): 11 s on 4 vCPUs (AMD EPYC).", "r²SCAN+rVV10 single point (12 atoms, 30 k-points, spin-polarised): 8 s on 4 vCPUs (AMD EPYC).", "r²SCAN+rVV10 single point, 12 runs: from 3 s (12 atoms, 96 k-points, light settings) to 32 s (24 atoms, 60 k-points, spin-polarised, light settings) on 16 vCPUs, summing to 2.0 min.", "r²SCAN+rVV10 relaxation, 2 runs (12 atoms): 10 s (5×5×5 k-mesh, 3 steps) and 11 s (63 k-points, 5 steps) on 16 vCPUs (Intel Xeon).", "r²SCAN+rVV10 single point with band energies, 3 runs (12 atoms, 160 k-points): from 7 s (bands at 51 k-points) to 31 s (bands at 61 k-points) on 16 vCPUs, summing to 47 s.", "r²SCAN+rVV10 single point with density of states (12 atoms, 63 k-points, 504-point k-mesh for the density of states): 43 s on 16 vCPUs (Intel Xeon).", "r²SCAN+rVV10+SOC single point with density of states (12 atoms, 63 k-points, 504-point k-mesh for the density of states): 4.6 min on 16 vCPUs (Intel Xeon).", "r²SCAN+rVV10+SOC single point with band energies (12 atoms, 63 k-points, bands at 14 k-points): 9 s on 16 vCPUs (AMD EPYC).", "Together these used 2.3 vCPU-hours."]}}